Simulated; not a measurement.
{"formula": "Ag6Ga2Al", "space_group": "P-1", "property": "relaxed structure and formation energy", "method": {"name": "r²SCAN", "program": "dft", "known_error": "On alloys and other crystals with few anions or none in our tests, it missed measured formation enthalpies by 0.05 eV per atom and volumes by 1.5% on average. Its competing phases and elements may have used any of our builds. Put on one zero, their energies agreed within 0.13 meV per atom in nine of ten, but about one magnetic run in fifty ended in another state."}, "notes": ["A learned potential took the relaxation's first steps, and DFT finished it. No distortion of lower symmetry was looked for, except any that an order of spins or orbitals brings, so the crystal may be unstable against one.", "The hull is built from a list of measured and predicted phases of these elements, in the same method. Most of those were relaxed by a learned potential and then loosely by DFT, which in a few left the potential's cell as it was.", "In our tests the cohesive energies of 22 transition metals missed by 0.4 eV per atom on average, and a compound carries its elements' errors in proportion.", "The states at the Fermi level are averaged over about 0.1 eV.", "A label such as Ag1 counts that element's sites, in the structure's order.", "The formation energy is relative to fcc Ag, α-Ga and fcc Al.", "Our list of phases has no other structure of this formula, so none was compared."], "structure": {"cell": {"a": 5.06, "b": 5.033, "c": 6.208, "alpha": 84.05, "beta": 76.15, "gamma": 80.37}, "sites": [["Ag", "2i", 0.1159, 0.2269, 0.5604], ["Ag", "2i", 0.3385, 0.6825, 0.6825], ["Ag", "2i", 0.4337, 0.8694, 0.2136], ["Ga", "2i", 0.2048, 0.4371, 0.1193], ["Al", "1a", 0, 0, 0]], "relaxed_in": "r²SCAN", "before_relaxation": {"source": "a calculated one from the Alexandria database", "space_group": "P-1", "cell": {"a": 5.063, "b": 5.171, "c": 6.254, "alpha": 84.49, "beta": 75.96, "gamma": 80.46}, "sites": [["Ag", "2i", 0.1152, 0.2253, 0.5616], ["Ag", "2i", 0.337, 0.6829, 0.6827], ["Ag", "2i", 0.4372, 0.8671, 0.2127], ["Ga", "2i", 0.2044, 0.4343, 0.1224], ["Al", "1a", 0, 0, 0]]}}, "values": {"formation_energy_eV_per_atom": 0.005, "energy_above_hull_meV_per_atom": 44, "cohesive_energy_eV_per_atom": 2.94, "band_gap_eV": 0.0, "states_at_fermi_level_per_eV_per_atom": 0.26, "unenhanced_sommerfeld_coefficient_mJ_per_K2_per_mol_of_atoms": 0.62, "density_g_per_cm3": 8.95, "volume_Å3_per_atom": 16.78, "magnetic_order": "none", "dimensions_of_bonding": 3, "is_polar": false, "nearest_neighbours_Å": {"Ag–Al": 2.74, "Ag–Ga": 2.77}, "neighbours": {"Ag1": "2 Ga at 2.77 and 2.79 Å, 1 Al at 2.81 Å and 9 Ag at 2.88 to 2.99 Å [cuboctahedron]", "Ag2": "1 Al at 2.74 Å, 3 Ga (1 at 2.82, 1 at 2.84 and 1 at 2.87 Å) and 8 Ag at 2.88 to 3.04 Å [cuboctahedron]", "Ag3": "2 Al at 2.78 and 3.01 Å, 3 Ga (1 at 2.80, 1 at 2.81 and 1 at 2.95 Å) and 7 Ag at 2.82 to 2.94 Å [cuboctahedron]", "Ga": "8 Ag at 2.77 to 2.95 Å, 2 Ga at 2.78 and 3.14 Å and 2 Al at 2.82 and 2.93 Å [cuboctahedron]", "Al": "8 Ag at 2.74 to 3.01 Å and 4 Ga (2 at 2.82 and 2 at 2.93 Å) [cuboctahedron]"}, "lowest_mixture_of_other_formulas": [{"formula": "Ag4Al", "space_group": "P2_13", "share_of_atoms": 0.556, "formation_energy_eV_per_atom": -0.062, "structure_is_by_analogy": true}, {"formula": "Ag3Ga", "space_group": "R3", "share_of_atoms": 0.296, "formation_energy_eV_per_atom": -0.014, "structure_is_by_analogy": true}, {"formula": "Ga", "share_of_atoms": 0.148}], "energy_above_that_mixture_meV_per_atom": 44}, "notes_on_the_results": {"notes": ["No lower state came from starting with parallel spins."]}, "run_times": {"relaxation_and_ground_state": ["The learned potential PET-MAD, first guess at the structure, which DFT may not use (9 atoms): 12 s on 4 vCPUs (Intel Xeon).", "r²SCAN single point (9 atoms, 72 k-points, spin-polarised): 15 s on 4 vCPUs (AMD EPYC).", "r²SCAN single point, 4 runs (9 atoms): from 4 s (245 k-points, light settings) to 17 s (600 k-points) on 16 vCPUs (AMD EPYC), summing to 45 s.", "r²SCAN relaxation, 2 runs (9 atoms): 19 s (280 k-points, 6 steps) and 22 s (600 k-points, 5 steps) on 16 vCPUs (AMD EPYC).", "r²SCAN single point with band energies (9 atoms, 320 k-points, bands at 764 k-points): 24 s on 16 vCPUs (AMD EPYC).", "Together these used 31 vCPU-minutes."]}}